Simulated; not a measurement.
{"formula": "Ca5CdO6", "space_group": "C2/m", "property": "electric field gradients and quadrupole couplings", "method": {"name": "r²SCAN", "program": "dft", "known_error": "In our tests on 74 crystals, 83 quadrupole couplings of various elements lay typically 10% from the measured ones, and within 25% four times in five, though small ones can be far off."}, "notes": ["The gradients are for atoms at rest. Vzz is the tensor's principal value of largest size. A coupling is the size of eQVzz/h, for the isotope's tabulated quadrupole moment Q (Stone, IAEA, INDC(NDS)-0833, 2021). A site's number counts its element's sites in the structure's order.", "The remaining notes are on the crystal's structure and ground state.", "The gap in r²SCAN is typically 20 to 30% too narrow, by our tests."], "values": {"sites": {"Ca1": {"Vzz_1e21_V_per_m2": 0.158, "asymmetry": 0.77, "isotope": "43Ca", "quadrupole_coupling_size_MHz": 0.156, "highest_NQR_line_MHz": 0.031}, "Ca2": {"Vzz_1e21_V_per_m2": -0.106, "asymmetry": 0.26, "isotope": "43Ca", "quadrupole_coupling_size_MHz": 0.104, "highest_NQR_line_MHz": 0.022}, "Ca3": {"Vzz_1e21_V_per_m2": -0.041, "asymmetry": 0.26, "isotope": "43Ca", "quadrupole_coupling_size_MHz": 0.04, "highest_NQR_line_MHz": 0.009}, "Cd": {"Vzz_1e21_V_per_m2": 0.24, "asymmetry": 0.11}, "O1": {"Vzz_1e21_V_per_m2": 3.27, "asymmetry": 0.02, "Vzz_axis": "along its bonds to Ca and Cd", "isotope": "17O", "quadrupole_coupling_size_MHz": 2.03, "highest_NQR_line_MHz": 0.607}, "O2": {"Vzz_1e21_V_per_m2": 3.36, "asymmetry": 0.01, "Vzz_axis": "along its bonds to Ca and Cd", "isotope": "17O", "quadrupole_coupling_size_MHz": 2.08, "highest_NQR_line_MHz": 0.624}}}, "structure": {"cell": {"a": 5.851, "b": 10.13, "c": 5.848, "beta": 109.49}, "sites": [["Ca", "2a", 0, 0, 0], ["Ca", "4g", 0, 0.3351, 0], ["Ca", "4h", 0, 0.167, 0.5], ["Cd", "2d", 0, 0.5, 0.5], ["O", "4i", 0.2477, 0, 0.7521], ["O", "8j", 0.248, 0.168, 0.248]], "relaxed_in": "r²SCAN", "starting_structure": "a calculated one from the Open Quantum Materials Database"}, "ground_state": {"method": "r²SCAN", "program": "dft", "energy_above_hull_meV_per_atom": 0, "magnetic_order": "none"}, "notes_on_the_results": {"notes": ["By Löwdin's projections, O1's p orbital along the axis of Vzz holds 1.67 electrons, and the two across it 1.72 each on average; O2's p orbital along the axis of Vzz holds 1.67 electrons, and the two across it 1.72 each on average. These counts move charge from anions to cations, so they compare only between sites with like neighbours, and to about 0.03 electron. In our tests an imbalance of under 0.2 electron followed the gradient poorly."]}, "run_times": {"this_property": ["r²SCAN single point with electric field gradients (12 atoms, 294 k-points): 23 s on 4 vCPUs (Intel Xeon).", "r²SCAN single point (12 atoms, 294 k-points): 50 s on 4 vCPUs (Intel Xeon).", "Together these used 4.9 vCPU-minutes."]}}